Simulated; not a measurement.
{"formula": "Ca2ZnMoN4", "space_group": "Pmn2_1", "property": "phonon spectrum", "method": {"name": "harmonic phonons by finite displacements in r²SCAN", "program": "Our DFT code for the forces and phonopy 4.13 for the interpolation, with our own scripts for the force constants and sums", "known_error": "In our tests of r²SCAN, 11 of 136 crystals with a measured structure had an imaginary mode, and in 7 crystals whose lowest mode was at 20i to 73i cm⁻¹, VASP's lay within 9 cm⁻¹ of it."}, "notes": ["The force constants are from frozen waves at 8 distinct wavevectors, on a superlattice that is at least 10 Å across.", "The LO–TO splitting is from Born charges and ε∞ found by perturbation theory in our DFT code with r²SCAN.", "The optical frequencies at Γ are without the shift of the longitudinal modes.", "The zone's boundary is listed only where a wave doubles the cell.", "The dispersion's lines are in the reciprocal axes of the conventional cell, and run from Γ up to the wave that doubles the primitive cell. A point with * is interpolated, which is least sure for the lowest branches, and can make a real mode imaginary. At ζ = 0 the longitudinal modes have their shift for that direction.", "A negative frequency is an imaginary one.", "Wavevectors q are in the reciprocal axes of the conventional cell.", "The remaining notes are on the crystal's structure and ground state.", "The gap in r²SCAN is typically 20 to 30% too narrow, by our tests."], "caution": "Some of these results are doubtful; see the notes after them.", "values": {"has_imaginary_modes": true, "most_imaginary_frequency_cm-1": -23, "most_imaginary_at": "q = (0, 1/2, 0)", "highest_frequency_cm-1": 900, "optical_frequencies_at_gamma_cm-1": [100, 115, 124, 134, 137, 142, 150, 157, 165, 180, 183, 192, 207, 218, 225, 238, 242, 265, 275, 291, 299, 314, 341, 362, 365, 367, 384, 405, 438, 454, 464, 466, 478, 480, 493, 497, 512, 615, 671, 690, 732, 736, 752, 874, 884], "highest_longitudinal_frequency_at_gamma_cm-1": 900, "frequencies_at_zone_boundary_cm-1": {"q = (0, 1/2, 0)": [-23, 82, 84, 99, 108, 119, 126, 133, 146, 147, 153, 180, 191, 195, 199, 201, 213, 216, 224, 225, 247, 262, 282, 313, 317, 340, 354, 375, 384, 385, 413, 434, 454, 464, 468, 481, 491, 508, 511, 513, 616, 663, 719, 730, 734, 797, 877, 900], "q = (1/2, 0, 0)": [65, 65, 79, 79, 124, 124, 135, 135, 154, 154, 169, 169, 190, 190, 202, 202, 212, 212, 248, 248, 257, 257, 285, 285, 335, 335, 357, 357, 385, 385, 435, 435, 459, 459, 470, 470, 492, 492, 502, 502, 672, 672, 740, 740, 752, 752, 878, 878], "q = (1/2, 0, 1/2)": [70, 70, 89, 89, 114, 114, 126, 126, 133, 133, 145, 145, 179, 179, 194, 194, 217, 217, 247, 247, 257, 257, 289, 289, 343, 343, 366, 366, 381, 381, 429, 429, 453, 453, 478, 478, 501, 501, 519, 519, 668, 668, 680, 680, 808, 808, 881, 881], "q = (0, 0, 1/2)": [70, 70, 81, 81, 86, 86, 116, 116, 146, 146, 149, 149, 176, 176, 190, 190, 196, 196, 219, 219, 293, 293, 304, 304, 333, 333, 379, 379, 391, 391, 421, 421, 455, 455, 462, 462, 496, 496, 525, 525, 639, 639, 702, 702, 811, 811, 884, 884], "q = (0, 1/2, 1/2)": [79, 79, 91, 91, 91, 91, 125, 125, 136, 136, 152, 152, 167, 167, 177, 177, 211, 211, 221, 221, 264, 264, 303, 303, 346, 346, 379, 379, 383, 383, 427, 427, 446, 446, 460, 460, 511, 511, 516, 516, 633, 633, 727, 727, 799, 799, 887, 887], "q = (1/2, 1/2, 1/2)": [86, 86, 94, 94, 125, 125, 129, 129, 140, 140, 153, 153, 160, 160, 181, 181, 226, 226, 251, 251, 260, 260, 266, 266, 349, 349, 369, 369, 382, 382, 418, 418, 444, 444, 490, 490, 492, 492, 506, 506, 682, 682, 698, 698, 798, 798, 884, 884], "q = (1/2, 1/2, 0)": [92, 92, 102, 102, 119, 119, 127, 127, 151, 151, 178, 178, 198, 198, 209, 209, 214, 214, 234, 234, 249, 249, 266, 266, 329, 329, 367, 367, 382, 382, 432, 432, 457, 457, 475, 475, 497, 497, 513, 513, 650, 650, 729, 729, 765, 765, 884, 884]}, "dispersion_cm-1": {"(ζ, 0, 0)": {"ζ = 0": [0, 0, 0, 100, 115, 124, 137, 142, 144, 150, 157, 173, 180, 183, 192, 207, 218, 238, 242, 255, 265, 275, 291, 299, 314, 341, 362, 365, 367, 384, 405, 438, 454, 464, 476, 478, 483, 493, 497, 512, 671, 690, 732, 736, 751, 760, 874, 884], "ζ = 1/12*": [-3, 12, 25, 103, 115, 125, 131, 140, 146, 150, 158, 175, 180, 183, 191, 207, 218, 236, 244, 254, 265, 273, 290, 298, 316, 341, 361, 364, 369, 384, 406, 438, 455, 463, 475, 477, 483, 494, 497, 512, 671, 689, 732, 736, 751, 759, 874, 884], "ζ = 1/4*": [22, 38, 73, 109, 115, 118, 121, 146, 148, 154, 160, 176, 179, 189, 194, 205, 217, 229, 250, 251, 260, 263, 287, 291, 324, 341, 358, 361, 377, 384, 417, 439, 459, 460, 472, 477, 486, 494, 497, 509, 669, 683, 734, 742, 748, 758, 875, 882], "ζ = 1/2": [65, 65, 79, 79, 124, 124, 135, 135, 154, 154, 169, 169, 190, 190, 202, 202, 212, 212, 248, 248, 257, 257, 285, 285, 335, 335, 357, 357, 385, 385, 435, 435, 459, 459, 470, 470, 492, 492, 502, 502, 672, 672, 740, 740, 752, 752, 878, 878]}, "(0, ζ, 0)": {"ζ = 0": [0, 0, 0, 100, 115, 124, 134, 137, 143, 150, 157, 165, 180, 184, 192, 207, 218, 225, 242, 243, 265, 277, 299, 313, 314, 341, 362, 365, 367, 384, 405, 448, 454, 466, 478, 480, 491, 493, 497, 520, 615, 671, 690, 732, 746, 807, 874, 900], "ζ = 1/4*": [-17, 47, 80, 98, 117, 127, 132, 132, 139, 142, 155, 164, 184, 186, 200, 205, 219, 222, 230, 234, 258, 273, 287, 314, 316, 340, 356, 371, 377, 384, 408, 442, 454, 467, 471, 480, 490, 501, 502, 518, 615, 667, 702, 731, 742, 803, 876, 900], "ζ = 1/2": [-23, 82, 84, 99, 108, 119, 126, 133, 146, 147, 153, 180, 191, 195, 199, 201, 213, 216, 224, 225, 247, 262, 282, 313, 317, 340, 354, 375, 384, 385, 413, 434, 454, 464, 468, 481, 491, 508, 511, 513, 616, 663, 719, 730, 734, 797, 877, 900]}, "(0, 0, ζ)": {"ζ = 0": [0, 0, 0, 100, 115, 124, 134, 137, 142, 150, 157, 165, 180, 183, 192, 207, 225, 238, 241, 242, 275, 288, 291, 307, 314, 341, 362, 367, 367, 384, 417, 438, 454, 464, 466, 480, 486, 493, 503, 512, 615, 671, 691, 736, 751, 836, 878, 884], "ζ = 1/4*": [46, 52, 85, 85, 103, 109, 119, 128, 142, 142, 144, 159, 168, 182, 191, 192, 215, 220, 231, 236, 284, 292, 293, 308, 321, 341, 371, 374, 378, 390, 417, 433, 457, 459, 465, 468, 488, 494, 516, 519, 621, 661, 693, 718, 779, 830, 881, 884], "ζ = 1/2": [70, 70, 81, 81, 86, 86, 116, 116, 146, 146, 149, 149, 176, 176, 190, 190, 196, 196, 219, 219, 293, 293, 304, 304, 333, 333, 379, 379, 391, 391, 421, 421, 455, 455, 462, 462, 496, 496, 525, 525, 639, 639, 702, 702, 811, 811, 884, 884]}}, "density_of_states": {"bin_width_cm-1": 50, "percent_of_modes": [1, 7, 13, 12, 9, 7, 5, 8, 5, 11, 5, 0, 1, 4, 3, 3, 1, 4, 0], "percent_imaginary": "<0.1"}, "mean_frequency_cm-1": null, "zero_point_energy_meV_per_atom": null, "vibrational_entropy_J_per_K_mol_atoms": null, "isochoric_heat_capacity_J_per_K_mol_atoms": null}, "structure": {"cell": {"a": 6.979, "b": 6.316, "c": 5.451}, "sites": [["Ca", "4b", 0.2477, 0.1837, 0], ["Zn", "2a", 0, 0.3357, 0.4855], ["Mo", "2a", 0, 0.661, 0.9794], ["N", "2a", 0, 0.3984, 0.1231], ["N", "2a", 0, 0.6223, 0.6465], ["N", "4b", 0.2296, 0.8106, 0.0518]], "relaxed_in": "r²SCAN", "starting_structure": "a calculated one from the Alexandria database"}, "ground_state": {"method": "r²SCAN", "program": "our DFT code", "energy_above_hull_meV_per_atom": 41, "magnetic_order": "none"}, "notes_on_the_results": {"notes": ["There are imaginary modes at 1 of the 8 wavevectors that were calculated. The lowest calculated mode is 23i cm⁻¹ at q = (0, 1/2, 0). It has 33% of its kinetic energy on Mo, 27% on Ca, 20% on N and 20% on Zn, and moves the atoms mostly along a. So the crystal would probably distort at 0 K, unless zero-point motion prevents it. Heat can make such a structure stable, which harmonic phonons can't show.", "The sums over the modes don't count as values, since they need every mode to be real. With every imaginary mode taken as a real one of the same size, the sums over the zone give a mean frequency of 357 cm⁻¹, a zero-point energy of 66.4 meV per atom, and at 298 K an entropy of 20.5 and a heat capacity of 19.1 J/(K·mol of atoms). The lowest gap in the spectrum runs from 393 to 405 cm⁻¹."]}, "run_times": {"this_property": ["Our DFT code, r²SCAN single point (16 atoms, 96 k-points): 29 s on 4 vCPUs (AMD EPYC).", "Our DFT code, r²SCAN single point, 118 runs: from 7 s (16 atoms, 96 k-points) to 30 s (32 atoms, 48 k-points) on 16 vCPUs (AMD EPYC), summing to 34 min.", "Our DFT code, r²SCAN DFPT permittivity and Born charges with their ground state (16 atoms, 72 k-points, further k-points of its own for the field's response): 14 s on 16 vCPUs (AMD EPYC).", "phonopy, phonon spectrum and thermal properties from given force constants (16 atoms): 3 s on 4 vCPUs (AMD EPYC).", "phonopy, phonon density of states from given force constants (16 atoms): 2 s on 4 vCPUs (AMD EPYC).", "phonopy, phonon dispersion from given force constants (16 atoms): 1 s on 4 vCPUs (AMD EPYC).", "Together these used 9.2 vCPU-hours."]}}